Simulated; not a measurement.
{"formula": "Sc3Se", "space_group": "Cmcm", "property": "surface energy and work function", "of": {"face": "(0 0 1)", "termination": "half a plane of ScSe, with Sc at 1.76 Å beneath it as cut"}, "method": {"name": "r²SCAN on a slab", "program": "dft", "known_error": "In our r²SCAN tests on four faces of Fe and Ni, work functions were 0.25 to 1.0 eV too low, and Fe's mean surface energy matched measurement; other magnets' are untested."}, "notes": ["The slab was started in the crystal's magnetic order, and no other was tried at the face.", "The surface stress is rough: in our test on one face of a metal, it went from 0.8 to 1.9 N/m with the mesh and the thickness.", "The cut leaves half of one plane on each side, and a face that ends in a whole plane can have very different values.", "The cut breaks 25.1 Sc–Sc (3.20 to 3.52 Å) and 20.0 Sc–Se (2.75 to 3.33 Å) bonds per nm², for the two new faces together.", "The slab is bare and stoichiometric. A learned potential (PET-OMat) chose its cut and starting positions, from which r²SCAN relaxed it. A reconstruction may have been missed, and no other thickness was tried.", "The remaining notes are on the crystal's structure and ground state.", "r²SCAN can give a metal moments that are too large, or that the real one lacks, and can choose the wrong order."], "caution": "The crystal's structure or ground state is in some doubt; see the notes after the results.", "structure": {"cell": {"a": 3.63, "b": 10.995, "c": 8.538}, "sites": [["Sc", "4c", 0, 0.0649, 0.25], ["Sc", "8f", 0, 0.362, 0.0441], ["Se", "4c", 0, 0.7623, 0.25]], "relaxed_in": "r²SCAN", "starting_structure": "a calculated one from the Alexandria database", "slab": {"atoms": 32, "thickness_A": 17.1, "surface_cell": {"a": 3.63, "b": 10.99, "gamma": 90.0}}}, "values": {"surface_energy_J_per_m2": 1.17, "work_function_eV": 3.4, "tensile_surface_stress_averaged_over_directions_N_per_m": 0.5, "outer_atoms_move_out_from_slab_middle_A": {"Sc": -0.2, "Se": 0.0}}, "ground_state": {"method": "r²SCAN", "program": "dft", "energy_above_hull_meV_per_atom": 25, "magnetic_order": "antiferromagnetic", "kind_of_order_is_decided_in_this_method": false}, "notes_on_the_results": {"notes": ["Another cut of this face gives 1.17 J/m², as the mean of its two sides.", "The remaining notes are on the crystal's structure and ground state.", "The magnetic order is undecided, since the lowest states are too close to rank with confidence."]}, "run_times": {"this_property": ["The learned potential PET-OMat, first guess at the structure, which DFT may not use (8 atoms): 9 s on 4 vCPUs (AMD EPYC).", "The learned potential PET-OMat, screening and relaxations of candidate slabs, 3 runs (at most 96 atoms): from 36 s (1 face) to 2.5 min (13 faces) on 16 vCPUs (AMD EPYC), summing to 3.8 min.", "r²SCAN relaxation in a fixed cell, 4 runs (spin-polarised, cell with vacuum): from 65 s (16 atoms, 50 k-points, 5 steps) to 9.3 min (32 atoms, 40 k-points, 12 steps) on 16 vCPUs (AMD EPYC), summing to 19 min.", "r²SCAN single point, 8 runs (spin-polarised): from 47 s (16 atoms, 600 k-points) to 5.7 min (48 atoms, 35 k-points, cell with vacuum) on 16 vCPUs (AMD EPYC), summing to 20 min.", "Together these used 11 vCPU-hours.", "These runs were for 4 cuts of its faces together."]}}